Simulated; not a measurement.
{"material": "amorphous Tm₀.₉La₀.₁O₁.₅ on Ga₂AsSb", "family": "amorphous insulators on silicon, germanium and other cubic channels", "design": {"channel": "Ga2AsSb", "host": "Tm", "guest": "La", "share": 0.1, "nitrogen": 0}, "what": "one cell of amorphous Tm₀.₉La₀.₁O₁.₅", "formula": "La4Tm36O60", "method": "Quenched from the melt with the learned potential PET-MAD, which also gave the vibrations, and relaxed with its cell in r²SCAN (our DFT code). The gap with vibrations is from one snapshot, so its difference from the gap at rest is noisy. A gap is at Γ. It passes over one filled level for every 20 anions, and up to as many empty ones that are spread over fewer than ten atoms. The optical permittivity is from r²SCAN in VASP.", "check_against_measurements": {"summary": "This method failed its check, against internal photoemission from one group on 12 channels and photoemission from seven groups on silicon. Between channels, a change in the insulator's conduction edge over the channel's valence edge was 0.68 eV off (root mean square), where 0.5 was allowed and predicting no change gives 0.70. A change of insulator was 0.69 eV off for electrons, against 0.64, and 0.87 for holes, against 0.92. Without silica, both were about twice as far off as predicting no change. Against internal photoemission, the conduction edges of insulators other than silica lay 0.5 eV too low on silicon, on average, and 0.5 eV too high on germanium. Barriers for holes were 0.7 eV too high on average, and Al₂O₃'s and HfO₂'s on silicon 0.9 to 2.3 eV too high. Nine of the alloy channels weren't compared, SiGe among them. The channel's gap, which the barrier for electrons subtracts, is unchecked, as are the density, the permittivity and the bonds.", "properties": {}}, "known_limit": "Where our DFT code holds a lanthanide's 4f shell in the core, it uses pslibrary's PAW files with an added f projector. That projector was set by agreement with VASP, so a repeat in VASP isn't wholly independent.", "caveats": ["The learned potential treated Tm as Lu. DFT has Tm with its 4f shell in the core, so the edges leave out any 4f levels.", "By our own rule, a cell is partly crystallised if its cations' strongest Bragg peak is over half a perfect crystal's. Glassy ones have 0.15 to 0.4 of it, and some lie between.", "The hybrid's gaps of these glasses can miss those of real films by about 2 eV either way. Silica's is 9.9 eV against a measured 8.9 (Afanas'ev and Stesmans, 2000)."], "quench_ps": 14.1, "partly_crystallised": false, "density_g_cm3": 8.823, "optical_permittivity_zz": 3.913, "gap_ev": {"r2scan": 4.057, "hse06": 5.045, "dielectric_dependent_pbe0": 5.826, "dielectric_dependent_pbe0_with_vibrations": 5.632}, "cations": {"La": {"anions_around": 7.0, "median_bond_angstrom": 2.47}, "Tm": {"anions_around": 6.306, "median_bond_angstrom": 2.233}}, "largest_force_left_ev_angstrom": 0.197, "structure_from_learned_potential": {"lattice_angstrom": [[11.38, 0.0, 0.0], [0.0, 11.38, 0.0], [0.0, 0.0, 11.38]], "sites_fractional": [["O", 0.8468, 0.1175, 0.4659], ["Tm", 0.944, 0.5865, 0.6907], ["Tm", 0.0364, 0.0771, 0.5827], ["Tm", 0.6028, 0.6073, 0.1951], ["O", 0.8583, 0.3765, 0.9498], ["O", 0.6778, 0.8942, 0.7173], ["O", 0.169, 0.5836, 0.0507], ["Tm", 0.8312, 0.7948, 0.1377], ["Tm", 0.8685, 0.2416, 0.8141], ["Tm", 0.3243, 0.5084, 0.6559], ["O", 0.5341, 0.9088, 0.9159], ["O", 0.2912, 0.7041, 0.6962], ["Tm", 0.4052, 0.6858, 0.396], ["Tm", 0.5141, 0.4137, 0.4529], ["O", 0.0832, 0.3583, 0.0863], ["O", 0.0493, 0.074, 0.0298], ["O", 0.9094, 0.3942, 0.6968], ["O", 0.989, 0.8716, 0.2231], ["Tm", 0.2796, 0.4646, 0.1457], ["O", 0.8286, 0.899, 0.9769], ["Tm", 0.6871, 0.8007, 0.8882], ["La", 0.8501, 0.3303, 0.516], ["O", 0.9352, 0.6316, 0.1238], ["O", 0.0749, 0.7939, 0.9308], ["O", 0.0434, 0.9274, 0.4614], ["Tm", 0.2021, 0.6546, 0.8768], ["O", 0.7344, 0.4747, 0.1732], ["Tm", 0.571, 0.3043, 0.7332], ["O", 0.7618, 0.7136, 0.2956], ["Tm", 0.71, 0.3329, 0.0522], ["O", 0.6601, 0.7281, 0.0583], ["O", 0.318, 0.8027, 0.9216], ["Tm", 0.864, 0.5553, 0.2848], ["O", 0.5872, 0.3668, 0.909], ["O", 0.7611, 0.9677, 0.2316], ["O", 0.5473, 0.5645, 0.3631], ["O", 0.1936, 0.3679, 0.3105], ["Tm", 0.5008, 0.5341, 0.9098], ["O", 0.2815, 0.0852, 0.9111], ["O", 0.3192, 0.283, 0.0882], ["O", 0.5981, 0.2161, 0.1641], ["Tm", 0.4155, 0.1864, 0.2143], ["Tm", 0.4208, 0.9755, 0.487], ["O", 0.3382, 0.5271, 0.4745], ["Tm", 0.1646, 0.2172, 0.9838], ["O", 0.7251, 0.225, 0.6778], ["La", 0.9474, 0.8777, 0.796], ["O", 0.2558, 0.6195, 0.2718], ["O", 0.1254, 0.9748, 0.728], ["La", 0.5222, 0.1073, 0.9511], ["O", 0.7537, 0.1604, 0.955], ["O", 0.2261, 0.8701, 0.1542], ["Tm", 0.1534, 0.5217, 0.4084], ["O", 0.8659, 0.1804, 0.2182], ["O", 0.2903, 0.8408, 0.4395], ["O", 0.5121, 0.7792, 0.2672], ["O", 0.8303, 0.6147, 0.5362], ["O", 0.2317, 0.0721, 0.5426], ["O", 0.4543, 0.5495, 0.0897], ["Tm", 0.1976, 0.8456, 0.6087], ["O", 0.9566, 0.4124, 0.3557], ["O", 0.2767, 0.3063, 0.6418], ["O", 0.819, 0.7038, 0.7752], ["O", 0.5066, 0.4469, 0.6401], ["O", 0.1225, 0.5191, 0.5941], ["Tm", 0.1108, 0.7127, 0.1799], ["Tm", 0.4343, 0.8152, 0.7753], ["Tm", 0.9274, 0.0193, 0.3273], ["Tm", 0.7325, 0.0381, 0.6054], ["O", 0.8942, 0.0622, 0.7079], ["Tm", 0.691, 0.1629, 0.319], ["Tm", 0.8625, 0.0629, 0.0643], ["O", 0.7847, 0.8663, 0.505], ["Tm", 0.2903, 0.111, 0.7244], ["O", 0.4703, 0.1573, 0.7554], ["Tm", 0.182, 0.9357, 0.9808], ["O", 0.4147, 0.2806, 0.3795], ["O", 0.6, 0.0354, 0.4382], ["Tm", 0.1003, 0.3618, 0.6943], ["Tm", 0.1912, 0.9575, 0.3211], ["O", 0.4425, 0.0294, 0.1117], ["Tm", 0.992, 0.4954, 0.999], ["O", 0.0271, 0.6516, 0.3476], ["O", 0.5652, 0.677, 0.7946], ["O", 0.0275, 0.7541, 0.6349], ["O", 0.3374, 0.0659, 0.3385], ["O", 0.0914, 0.1219, 0.3223], ["O", 0.3338, 0.5134, 0.8483], ["Tm", 0.9372, 0.7627, 0.4691], ["O", 0.5352, 0.7942, 0.5111], ["O", 0.0623, 0.532, 0.8313], ["O", 0.0576, 0.2574, 0.5435], ["Tm", 0.0321, 0.2839, 0.2483], ["Tm", 0.2448, 0.2343, 0.4494], ["La", 0.4381, 0.8353, 0.091], ["O", 0.3686, 0.9444, 0.6646], ["Tm", 0.6869, 0.7302, 0.6221], ["O", 0.0684, 0.2357, 0.825], ["O", 0.6739, 0.3164, 0.4202], ["Tm", 0.6542, 0.8596, 0.3637]]}, "structure_after_r2scan": {"lattice_angstrom": [[11.473, -0.444, 0.15], [-0.444, 10.586, -0.055], [0.15, -0.055, 11.794]], "sites_fractional": [["O", 0.8571, 0.1181, 0.4596], ["Tm", 0.9126, 0.5731, 0.7278], ["Tm", 0.0521, 0.0904, 0.5491], ["Tm", 0.5743, 0.5762, 0.1899], ["O", 0.8516, 0.4139, 0.908], ["O", 0.6295, 0.8745, 0.6931], ["O", 0.1619, 0.6161, 0.0553], ["Tm", 0.8042, 0.7715, 0.1362], ["Tm", 0.8825, 0.2285, 0.7991], ["Tm", 0.3755, 0.5352, 0.6717], ["O", 0.5505, 0.9356, 0.9295], ["O", 0.2958, 0.7138, 0.7089], ["Tm", 0.3743, 0.676, 0.3964], ["Tm", 0.5699, 0.4404, 0.453], ["O", 0.094, 0.3753, 0.0871], ["O", 0.0854, 0.1166, 0.0639], ["O", 0.928, 0.3771, 0.6898], ["O", 0.966, 0.8812, 0.1852], ["Tm", 0.2626, 0.4873, 0.1512], ["O", 0.8291, 0.8813, 0.9797], ["Tm", 0.6775, 0.8025, 0.8944], ["La", 0.8691, 0.3384, 0.5123], ["O", 0.9216, 0.6177, 0.1238], ["O", 0.0953, 0.8346, 0.9312], ["O", 0.0659, 0.8913, 0.4624], ["Tm", 0.2098, 0.6829, 0.8831], ["O", 0.7126, 0.4595, 0.1393], ["Tm", 0.5684, 0.2907, 0.6993], ["O", 0.7253, 0.6607, 0.2883], ["Tm", 0.7167, 0.3232, 0.0126], ["O", 0.636, 0.7141, 0.0532], ["O", 0.3331, 0.8356, 0.9363], ["Tm", 0.8391, 0.5076, 0.2686], ["O", 0.5764, 0.3489, 0.8932], ["O", 0.7416, 0.9338, 0.2484], ["O", 0.4708, 0.4381, 0.3007], ["O", 0.22, 0.3475, 0.2977], ["Tm", 0.4688, 0.5116, 0.9262], ["O", 0.2758, 0.1103, 0.9021], ["O", 0.3502, 0.3298, 0.0565], ["O", 0.6003, 0.2025, 0.1572], ["Tm", 0.423, 0.2387, 0.2061], ["Tm", 0.437, 0.0496, 0.502], ["O", 0.3, 0.5133, 0.5018], ["Tm", 0.1833, 0.2633, 0.9625], ["O", 0.7268, 0.2142, 0.6647], ["La", 0.9653, 0.8925, 0.8032], ["O", 0.2253, 0.6193, 0.2892], ["O", 0.1265, 0.9943, 0.6961], ["La", 0.4795, 0.1361, 0.9511], ["O", 0.8113, 0.1609, 0.9616], ["O", 0.2232, 0.8727, 0.1881], ["Tm", 0.1166, 0.4968, 0.4061], ["O", 0.8749, 0.1519, 0.2206], ["O", 0.3222, 0.8577, 0.4463], ["O", 0.5004, 0.7476, 0.2719], ["O", 0.7987, 0.5734, 0.5693], ["O", 0.2447, 0.1034, 0.528], ["O", 0.4208, 0.5913, 0.0834], ["Tm", 0.2014, 0.8435, 0.6054], ["O", 0.9696, 0.3859, 0.3294], ["O", 0.2955, 0.3324, 0.6659], ["O", 0.7907, 0.7052, 0.7817], ["O", 0.5524, 0.4815, 0.6444], ["O", 0.0417, 0.5468, 0.5641], ["Tm", 0.0852, 0.7214, 0.1956], ["Tm", 0.4479, 0.8586, 0.7775], ["Tm", 0.9162, 0.9716, 0.3426], ["Tm", 0.7422, 0.02, 0.5927], ["O", 0.903, 0.06, 0.6875], ["Tm", 0.7036, 0.1462, 0.2996], ["Tm", 0.9025, 0.0466, 0.0707], ["O", 0.8055, 0.852, 0.4824], ["Tm", 0.279, 0.1277, 0.7197], ["O", 0.4671, 0.1345, 0.7563], ["Tm", 0.2075, 0.966, 0.0248], ["O", 0.4857, 0.2634, 0.5214], ["O", 0.6119, 0.016, 0.4425], ["Tm", 0.1176, 0.4048, 0.6905], ["Tm", 0.2222, 0.9802, 0.3427], ["O", 0.3792, 0.0559, 0.1086], ["Tm", 0.9968, 0.5035, 0.9967], ["O", 0.9887, 0.6379, 0.3451], ["O", 0.5244, 0.6661, 0.8078], ["O", 0.016, 0.7537, 0.6706], ["O", 0.3689, 0.1269, 0.3473], ["O", 0.0785, 0.0957, 0.3458], ["O", 0.309, 0.4994, 0.848], ["Tm", 0.9412, 0.7168, 0.5042], ["O", 0.5445, 0.6643, 0.4899], ["O", 0.0652, 0.5508, 0.8289], ["O", 0.0965, 0.2976, 0.5274], ["Tm", 0.0556, 0.2474, 0.2343], ["Tm", 0.2911, 0.2933, 0.4696], ["La", 0.4474, 0.8379, 0.0985], ["O", 0.3594, 0.9558, 0.6539], ["Tm", 0.6547, 0.6709, 0.6491], ["O", 0.079, 0.2555, 0.8142], ["O", 0.7157, 0.3534, 0.3775], ["Tm", 0.6471, 0.8165, 0.3801]]}, "run_times": ["r²SCAN and HSE06 on the channel's crystal in our DFT code (8 atoms): 91 s on 16 vCPUs (AMD EPYC).", "melt, quench and vibrations of the glass with PET-MAD, 6 runs (100 atoms): 745 to 1,384 s each on 4 vCPUs (AMD EPYC, Intel Xeon).", "r²SCAN relaxation of the glass in our DFT code, 6 runs (100 atoms): 175 to 673 s each on 16 vCPUs (AMD EPYC, Intel Xeon).", "levels of the glass in our DFT code, once with HSE06 and twice with dielectric-dependent PBE0, 6 runs (100 atoms): 272 to 358 s each on 16 vCPUs (AMD EPYC, Intel Xeon).", "melt and quench of the insulator on the channel with PET-MAD, 10 runs (235 atoms): 714 to 1,458 s each on 16 vCPUs (AMD EPYC, Intel Xeon).", "r²SCAN relaxation of the stack in our DFT code, 10 runs (235 atoms): 340 to 862 s each on 16 vCPUs (AMD EPYC, Intel Xeon)."]}